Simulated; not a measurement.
{"formula": "C9H24Cl2N2O", "space_group": "P-1", "property": "band gap under pressure", "method": {"name": "r²SCAN+rVV10, from cells of slightly less and more volume with the shape and atoms relaxed, at 0 K", "program": "dft", "known_error": "In our tests of r²SCAN on nine mostly stiff crystals without moments, the gap's dE/d ln V was on average 1.0 eV from the measured one and its dE/dP 7 meV per GPa, though a soft crystal's error per GPa can be many times that."}, "notes": ["Its molecules, chains or layers are only weakly bound to one another, so the modulus, and any slope per GPa, is rough.", "The remaining notes are on the crystal's structure and ground state.", "In a crystal of molecules, the gap in r²SCAN+rVV10 was typically 35 to 45% narrower than by G₀W₀ in our tests."], "values": {"gap_slope_with_pressure_meV_per_GPa": 233, "gap_slope_with_log_volume_eV": -3.0, "least_direct_gap_slope_with_log_volume_eV": -3.05, "hydrostatic_bulk_modulus_GPa": 12.8}, "structure": {"cell": {"a": 6.129, "b": 9.804, "c": 11.227, "alpha": 84.61, "beta": 87.54, "gamma": 83.34}, "sites": [["C", "2i", 0.0056, 0.279, 0.0204], ["C", "2i", 0.1192, 0.7945, 0.6458], ["C", "2i", 0.1792, 0.7568, 0.7756], ["C", "2i", 0.1947, 0.2907, 0.8227], ["C", "2i", 0.2282, 0.2852, 0.9561], ["C", "2i", 0.2608, 0.4357, 0.5751], ["C", "2i", 0.3284, 0.8532, 0.819], ["C", "2i", 0.336, 0.1753, 0.5832], ["C", "2i", 0.4039, 0.3077, 0.623], ["H", "2i", 0.0113, 0.7242, 0.6162], ["H", "2i", 0.0371, 0.8998, 0.6343], ["H", "2i", 0.0797, 0.7987, 0.0163], ["H", "2i", 0.0944, 0.6211, 0.9904], ["H", "2i", 0.0814, 0.3811, 0.7945], ["H", "2i", 0.1126, 0.1389, 0.1617], ["H", "2i", 0.0879, 0.431, 0.6013], ["H", "2i", 0.1291, 0.3052, 0.1855], ["H", "2i", 0.1259, 0.1989, 0.801], ["H", "2i", 0.1646, 0.1633, 0.6083], ["H", "2i", 0.2467, 0.9586, 0.8151], ["H", "2i", 0.2688, 0.7889, 0.5894], ["H", "2i", 0.2566, 0.6504, 0.7883], ["H", "2i", 0.2747, 0.4451, 0.4775], ["H", "2i", 0.3144, 0.5275, 0.6076], ["H", "2i", 0.3483, 0.4133, 0.0585], ["H", "2i", 0.3361, 0.1907, 0.984], ["H", "2i", 0.3786, 0.8231, 0.9105], ["H", "2i", 0.3518, 0.1792, 0.4857], ["H", "2i", 0.4763, 0.8524, 0.7615], ["H", "2i", 0.4406, 0.0853, 0.6212], ["H", "2i", 0.4246, 0.6833, 0.4049], ["H", "2i", 0.477, 0.3861, 0.7798], ["H", "2i", 0.4789, 0.7842, 0.2142], ["O", "2i", 0.3299, 0.4043, 0.9735], ["N", "2i", 0.0316, 0.2392, 0.1504], ["N", "2i", 0.4086, 0.3003, 0.7575], ["Cl", "2i", 0.2298, 0.9351, 0.1777], ["Cl", "2i", 0.3004, 0.4522, 0.2459]], "relaxed_in": "r²SCAN+rVV10", "starting_structure": "a measured one from the Crystallography Open Database"}, "ground_state": {"method": "r²SCAN+rVV10", "program": "dft", "energy_above_hull_meV_per_atom": 89, "band_gap_eV": 5.98, "magnetic_order": "none"}, "notes_on_the_results": {"notes": ["With 2% less and more volume (steps of 0.02 in ln V), and the shape and atoms relaxed, the pressure changes by +0.28 and −0.23 GPa, which is a bulk modulus of 12.8 GPa. Each 1% of volume changes a by 0.41%, b by 0.26% and c by 0.35%, and the angles too.", "The r²SCAN+rVV10 gap changes by +60 meV when squeezed and by −60 meV when stretched, so dE/d ln V is −3.00 eV and dE/dP is 233.5 meV per GPa.", "The least direct gap changes by +61 meV when squeezed and by −61 meV when stretched, so its dE/d ln V is −3.05 eV and its dE/dP is 237.7 meV per GPa.", "The remaining notes are on the crystal's structure and ground state.", "Its volume ends 5% smaller than in the measured structure from which it began. The calculation leaves out thermal and zero-point expansion."]}, "run_times": {"this_property": ["r²SCAN+rVV10 relaxation in a fixed cell, 11 runs (76 atoms, 60 k-points): from 32 s (1 step) to 2.7 min (9 steps) on 16 vCPUs (Intel Xeon), summing to 17 min.", "r²SCAN+rVV10 single point with band energies, 3 runs (76 atoms, 16 k-points, bands at 44 k-points): 21 to 24 s each on 16 vCPUs (Intel Xeon), summing to 67 s.", "Together these used 4.8 vCPU-hours."]}}